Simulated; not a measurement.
{"formula": "Ba2Al2Sb3", "space_group": "C2/m", "property": "plasma frequency and Fermi velocity", "method": {"name": "r²SCAN+rVV10", "program": "The DFT code and BoltzTraP2 26.3.1", "known_error": "In our tests on 28 metals, its plasma frequencies missed the measured ones by 13% in the median and were mostly too high, most of all in the magnets Fe and FeSn, at 1.7 and 2.6 times the measured."}, "notes": ["BoltzTraP2 interpolated the bands from 352 irreducible k-points. The sums over the Fermi surface are at 300 K, without spin–orbit coupling. The plasma frequency is Drude's, unscreened. All electrons are taken to have one mean free path λ, which isn't calculated. Correlations that make electrons heavier are left out."], "structure": {"cell": {"a": 17.322, "b": 4.631, "c": 13.981, "beta": 124.26}, "sites": [["Ba", "4i", 0.1004, 0, 0.466], ["Ba", "4i", 0.2421, 0, 0.8511], ["Al", "4i", 0.0937, 0, 0.1644], ["Al", "4i", 0.4578, 0, 0.191], ["Sb", "4i", 0.0932, 0, 0.9482], ["Sb", "4i", 0.3522, 0, 0.7015], ["Sb", "4i", 0.4123, 0, 0.3416]], "relaxed_in": "r²SCAN+rVV10", "starting_structure": "a calculated one from the Open Quantum Materials Database"}, "values": {"plasma_frequency_eV": 1.79, "rms_fermi_velocity_1e5_m_per_s": 4.03, "resistivity_times_mean_free_path_1e-16_ohm_m2": 72.2, "lowest_plasma_frequency_eV": 0.79, "highest_plasma_frequency_eV": 2.79, "resistivity_times_mean_free_path_along_best_axis_1e-16_ohm_m2": 33.6, "resistivity_times_mean_free_path_along_worst_axis_1e-16_ohm_m2": 258}, "ground_state": {"method": "r²SCAN+rVV10", "program": "dft", "energy_above_hull_meV_per_atom": 81, "magnetic_order": "none"}, "notes_on_the_results": {"notes": ["The plasma frequency is 2.79 eV along b, 1.08 at 18° from c and 0.79 at 18° from the normal to the bc plane, with a root mean square of 1.79. On their own k-mesh, these sums have 0.25 states per eV and atom at the Fermi level.", "The resistivity times λ is 33.6 × 10⁻¹⁶ Ω m² along b, 127 at 19° from c and 258 at 19° from the normal to the bc plane, with a harmonic mean of 72.2."]}, "run_times": {"this_property": ["r²SCAN+rVV10 single point with band energies, 5 runs (14 atoms, 108 k-points): from 15 s (bands at 51 k-points) to 37 s (bands at 320 k-points) on 16 vCPUs (AMD EPYC), summing to 2.3 min.", "BoltzTraP2, band interpolation and Boltzmann transport, 3 runs (14 atoms, 3 bands): from 4 s (51 irreducible k-points) to 5 s (128 irreducible k-points) on 4 vCPUs (AMD EPYC), summing to 13 s.", "Together these used 38 vCPU-minutes."]}}